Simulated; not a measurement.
{"subject": "a clean grain boundary", "material": "Mo (bcc)", "boundary": "Σ5 (110)/(7-10)[001] asymmetric tilt boundary", "method": "Plane-wave PAW DFT in our DFT code, at 0 K, without vibrations or spin–orbit coupling. The cell is a periodic bicrystal of 64 atoms, with two equivalent boundaries about 15 Å apart. r²SCAN relaxed its atoms (to 0.01 eV/Å, from a shaken start in place of the program's test for saddles) and its third vector, with the other two held at r²SCAN's bulk lattice. The boundary's energy is the bicrystal's excess over the perfect crystal, on the same k-points in the plane. The work of separation is the energy to part one boundary into two faces in the same repeat, so it has no plastic work and no larger reconstruction. The faces are as the cut leaves them, and may keep part of the boundary. r²SCAN relaxed the faces on a coarser mesh, and their energy is on the bicrystal's. The values in PBEsol and RPBE are single points on r²SCAN's structures, scaled evenly to each method's own bulk volume. The bicrystal's mesh has 96 k-points, a Gaussian smearing of 0.15 eV is extrapolated to none, and the smooth cutoff's middle is 450 eV in r²SCAN, 450 eV in PBEsol and 450 eV in RPBE. The search for lower electronic states was on for these energies.", "search": "Potentials only proposed the structures. 1,434 trials, many with annealing, varied the grains' slide and the boundary's number of atoms, in repeats of up to 2 coincidence cells. Most ran on the learned potential NEP89, and the learned potential PET-MAD ranked the best. The first two searches, which were independent, ended on the same energy. r²SCAN relaxed 4 candidates, and this is the lowest that ended soundly, or the simplest within 0.003 J/m² plus 0.7% of it. The cut is the weakest that the potential found among 45 flat and wavy ones.", "lab_check": "This sort missed its lab check, of clean boundaries in metals. The median of three of our higher-energy boundaries stood for a polycrystal. The energies were measured hot, and ours are at 0 K. Works of separation are unchecked.", "our_tests": "These are of samples from all our crystals. Of 62 boundaries searched again, about three times as long and from other seeds, 4 fell by 3 to 5% in energy and no other by over 1%. In 30, grains 1.7 times as thick changed the energy by 1.3% on average (at most 6.5%), and the excess volume by 0.03 Å (10% of its mean). Relaxing 13 again, with no symmetry and the program's own tolerances and test for saddles, left 12 within 0.5%, while one grain of the other transformed. On six, VASP's r²SCAN was within 3% of our DFT code's in the work of separation, and in the energy within 4%, or 0.003 J/m² for a twin of 0.02.", "geometry": {"disorientation_deg": 36.9, "lower_grain's_directions": {"x": "[001]", "y": "[1-10]"}, "r²SCAN_lattice_constants_A": [3.151, 3.151, 3.151], "in_series": ["the misorientation of the (310) twin, on other planes through [001], at 26.6° (the plane's inclination to (310))"]}, "boundary_energy_J_m2": {"r²SCAN": 2.204, "PBEsol": 2.149, "RPBE": 1.97}, "work_of_separation_J_m2": {"r²SCAN": 4.26, "PBEsol": 4.52, "RPBE": 3.65}, "agreement": "The methods agree on the sign of the boundary's energy, and span 11% of r²SCAN's value. The methods agree on the sign of the work of separation, and span 20% of r²SCAN's value.", "r²SCAN_form": {"about": "A bond joins atoms within 3.8 Å. An atom is disturbed if its nearest shells, of twelve or more atoms, lie, as a root mean square, over a tenth of the shortest bond from their places in either grain. A hole's radius is the distance from its middle to the nearest nucleus. Counts are for one boundary.", "excess_volume_A3_per_A2": 0.24, "repeat_in_coincidence_cells": 1, "repeat's_area_A2": 35.1, "the_boundary's_plane_is": "no mirror or glide plane", "disturbed_atoms_per_nm2": 31.3, "net_bonds_missing_per_nm2": 5.7, "bonds_cut_in_separation_per_nm2": 54.1, "shortest_distances_A": {"bicrystal": {"Mo–Mo": 2.5}, "bulk": {"Mo–Mo": 2.73}}, "roomiest_hole's_radius_A": {"bicrystal": 2.14, "bulk": 1.76}}, "r²SCAN_sites": {"about": "The 12 most disturbed of the boundary's unlike sites, and then the bulk's.", "columns": ["element", "height_over_the_boundary_A", "in_each_repeat", "bonds", "shortest_bond_A", "mean_bond_A", "voronoi_volume_A3", "bader_charge_e"], "rows": [["Mo", 0.89, 1, 13, 2.5, 2.9, 15.4, -0.08], ["Mo", 1.17, 1, 14, 2.59, 3.01, 16.7, -0.01], ["Mo", 1.44, 1, 14, 2.52, 3.06, 18.1, 0.04], ["Mo", -1.02, 1, 15, 2.6, 3.03, 16.3, 0.07], ["Mo", -1.12, 1, 13, 2.5, 2.87, 15.4, -0.07], ["Mo", -0.67, 1, 15, 2.63, 3.07, 18.0, 0.09], ["Mo", -0.97, 1, 13, 2.59, 2.92, 16.4, -0.03], ["Mo", -0.96, 1, 13, 2.52, 2.96, 16.1, -0.12], ["Mo", 1.89, 1, 14, 2.63, 2.98, 17.0, 0.03], ["Mo", 2.82, 1, 13, 2.62, 2.9, 16.0, -0.02], ["Mo", 2.52, 1, 14, 2.6, 2.93, 15.4, -0.01], ["Mo", 3.21, 1, 13, 2.59, 2.89, 15.8, -0.02], ["Mo", "bulk", null, 14, 2.73, 2.91, 15.6, 0.0]]}, "r²SCAN_other_forms": [{"repeat_in_coincidence_cells": 2, "boundary_energy_J_m2": 2.223, "excess_volume_A3_per_A2": 0.25}], "r²SCAN_structure": {"about": "The relaxed bicrystal, in Cartesian Å. One boundary lies at z = 14.50, and the other at about -1.", "cell": [[3.151, 0.0, 0.0], [-1.575, 11.14, 0.0], [0.653, -1.578, 29.006]], "atoms": ["Mo 1.51 2.23 0.18", "Mo 3.14 0.07 0.19", "Mo -0.15 8.96 0.24", "Mo 1.69 6.59 0.34", "Mo 1.59 4.42 2.36", "Mo -0.01 2.26 2.38", "Mo 1.56 0.02 2.41", "Mo 1.55 8.92 2.44", "Mo 0.03 6.65 2.45", "Mo 1.57 2.23 4.62", "Mo 0.00 4.45 4.62", "Mo 3.15 0.01 4.63", "Mo 1.58 6.67 4.64", "Mo 0.00 8.91 4.64", "Mo 1.58 4.46 6.86", "Mo 0.00 2.23 6.86", "Mo 1.58 0.00 6.86", "Mo 1.57 8.91 6.86", "Mo 0.00 6.68 6.86", "Mo 1.57 2.23 9.08", "Mo 0.00 4.47 9.08", "Mo 3.16 -0.01 9.09", "Mo 1.57 6.69 9.10", "Mo 0.01 8.91 9.10", "Mo 1.54 4.49 11.27", "Mo 0.03 2.21 11.28", "Mo 1.59 -0.02 11.31", "Mo 1.58 8.88 11.34", "Mo -0.01 6.72 11.36", "Mo -0.12 4.55 13.38", "Mo 1.73 2.18 13.48", "Mo 3.16 -0.07 13.53", "Mo 0.06 8.91 13.54", "Mo 1.46 6.70 13.83", "Mo 1.19 3.86 15.40", "Mo 1.18 0.79 15.67", "Mo -0.69 8.73 15.94", "Mo -0.42 5.74 16.40", "Mo 2.73 2.53 17.02", "Mo 2.68 -0.59 17.33", "Mo 1.08 7.44 17.71", "Mo 1.13 4.36 18.31", "Mo 1.12 1.21 18.76", "Mo -0.48 9.24 19.11", "Mo -0.45 6.13 19.55", "Mo 2.70 3.00 20.07", "Mo 2.69 -0.12 20.47", "Mo 1.10 7.90 20.86", "Mo 1.11 4.78 21.36", "Mo 1.13 1.66 21.86", "Mo -0.47 9.69 22.26", "Mo -0.47 6.56 22.66", "Mo 2.68 3.43 23.18", "Mo 2.71 0.33 23.62", "Mo 1.11 8.35 23.97", "Mo 1.10 5.20 24.42", "Mo 1.15 2.12 25.01", "Mo 1.13 -0.98 25.40", "Mo -0.50 7.04 25.71", "Mo 2.65 3.83 26.33", "Mo 2.91 0.84 26.78", "Mo 1.05 8.77 27.05", "Mo 1.04 5.70 27.33", "Mo 0.77 2.86 28.90"]}, "run_times": ["search for the boundary's low forms, on the learned potential NEP89 (in LAMMPS) and the learned potential PET-MAD, 2 runs: 308 to 324 s each on 16 vCPUs (AMD EPYC, Intel Xeon).", "r²SCAN relaxation of the bulk, in our DFT code (1 atoms): 12 s on 16 vCPUs (AMD EPYC).", "r²SCAN relaxation of one form of the boundary, with single points of it and of the perfect crystal, in our DFT code, 4 runs (62 to 128 atoms): 267 to 660 s each on 16 vCPUs (AMD EPYC).", "r²SCAN single points of the bicrystal and the perfect crystal, in our DFT code (33 atoms): 1,434 s on 16 vCPUs (AMD EPYC).", "search for the weakest cut, on the learned potential PET-MAD (64 atoms): 47 s on 16 vCPUs (AMD EPYC).", "r²SCAN relaxation and single point of the cleaved cell, in our DFT code (64 atoms): 2,205 s on 16 vCPUs (AMD EPYC).", "PBEsol relaxation of the bulk, in our DFT code (1 atoms): 13 s on 16 vCPUs (AMD EPYC).", "PBEsol single points of the bicrystal and the perfect crystal, in our DFT code (35 atoms): 934 s on 16 vCPUs (AMD EPYC).", "PBEsol single point of the cleaved cell, in our DFT code (64 atoms): 947 s on 16 vCPUs (AMD EPYC).", "RPBE relaxation of the bulk, in our DFT code (1 atoms): 13 s on 16 vCPUs (AMD EPYC).", "RPBE single points of the bicrystal and the perfect crystal, in our DFT code (35 atoms): 1,285 s on 16 vCPUs (AMD EPYC).", "RPBE single point of the cleaved cell, in our DFT code (64 atoms): 638 s on 16 vCPUs (AMD EPYC).", "r²SCAN single points of the bicrystal and the perfect crystal, in our DFT code (128 atoms): 1,397 s on 32 vCPUs (AMD EPYC)."]}